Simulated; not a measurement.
{"material": "amorphous Ga₂₂S₃₀Se₂₇Te₂₁", "nominal_atomic_percent": {"Ga": 22.0, "S": 30.0, "Se": 27.0, "Te": 21.0}, "how_its_cells_were_made": "A learned potential (a NEP) cooled 6 melts of about 100 atoms (starting temperature 1200 K) at 0.7 K/ps, under 0.3 GPa, and another, PET-MAD, annealed them. VASP, in r²SCAN+rVV10 without spin, then relaxed each glass's atoms and volume at 0 K. The melts were cooled under a load, which was chosen to bring six trial glasses near their measured densities. So fast a quench leaves more disorder than a real glass has, and the composition may really crystallise or unmix.", "cell": "Number 2 of 6. One cell's values scatter about the glass's.", "atoms_in_the_cell": {"Ga": 22, "S": 30, "Se": 27, "Te": 21}, "structure": {"method": "A learned potential's quench, last relaxed in r²SCAN+rVV10 by our DFT code.", "cubic_cell_side_angstrom": 14.065, "positions_angstrom": {"Ga": [[6.48, 6.4, 2.92], [11.84, 3.69, 12.06], [2.43, 12.18, 6.96], [3.97, 10.19, 9.53], [7.44, 6.37, 6.51], [10.81, 5.1, 1.56], [2.53, 1.85, 7.52], [13.16, 3.11, 6.65], [0.31, 0.96, 12.16], [9.44, 12.88, 2.6], [12.53, 8.74, 10.72], [3.36, 13.84, 10.15], [13.61, 6.16, 12.76], [4.96, 4.18, 5.44], [11.33, 0.8, 5.34], [9.94, 8.04, 7.93], [1.8, 5.42, 6.76], [0.97, 3.91, 10.18], [13.05, 2.98, 3.0], [10.3, 1.78, 1.45], [1.23, 9.43, 8.46], [0.74, 11.58, 11.32]], "S": [[10.87, 11.14, 2.84], [4.07, 12.28, 8.58], [7.29, 12.03, 8.58], [11.36, 9.49, 6.84], [12.18, 1.51, 11.79], [2.77, 3.51, 5.92], [7.99, 8.52, 6.89], [8.47, 5.11, 8.07], [2.41, 0.16, 6.06], [11.25, 12.86, 6.29], [9.87, 1.88, 8.53], [2.01, 9.81, 10.7], [12.83, 8.22, 12.88], [0.11, 13.53, 13.93], [12.51, 1.5, 1.45], [13.62, 5.27, 6.35], [6.01, 8.55, 3.62], [6.56, 6.2, 0.64], [1.25, 11.85, 13.49], [9.19, 3.67, 0.92], [1.07, 13.64, 10.37], [4.63, 5.12, 3.37], [12.5, 4.63, 0.0], [13.44, 1.64, 4.89], [5.28, 5.9, 6.77], [0.47, 11.3, 7.48], [9.84, 4.26, 11.16], [1.69, 6.11, 13.63], [11.59, 4.57, 3.62], [13.16, 5.1, 10.77]], "Se": [[6.8, 4.07, 11.19], [10.06, 8.41, 10.4], [9.16, 13.89, 0.44], [2.19, 5.78, 9.16], [7.23, 13.66, 7.07], [4.55, 12.84, 11.99], [7.57, 11.79, 3.81], [9.15, 10.42, 13.18], [5.08, 12.56, 1.14], [10.66, 2.79, 6.6], [4.11, 1.86, 9.27], [9.4, 11.68, 9.07], [1.12, 4.15, 2.68], [3.43, 8.8, 7.67], [5.84, 9.6, 10.9], [6.62, 2.44, 5.24], [8.41, 5.75, 4.26], [13.64, 7.75, 8.84], [9.56, 0.95, 3.71], [11.76, 8.17, 5.16], [0.27, 2.19, 8.54], [10.54, 7.53, 1.52], [12.52, 11.15, 10.66], [2.13, 7.21, 5.11], [3.54, 8.19, 2.06], [10.56, 5.76, 7.73], [1.8, 2.85, 12.17]], "Te": [[12.51, 11.96, 4.45], [3.48, 0.45, 0.4], [1.22, 7.97, 0.96], [4.23, 3.09, 1.74], [9.42, 6.43, 12.01], [2.39, 0.39, 3.04], [5.24, 13.26, 3.62], [10.82, 12.13, 12.93], [10.19, 13.68, 10.48], [9.58, 8.2, 3.78], [1.71, 11.77, 3.01], [6.85, 9.98, 1.84], [6.56, 1.93, 2.68], [6.28, 7.33, 9.81], [4.59, 5.43, 10.88], [7.43, 1.83, 8.31], [5.18, 8.08, 0.06], [6.89, 13.81, 11.39], [0.23, 6.27, 3.66], [6.6, 2.1, 12.77], [3.55, 10.84, 4.91]]}}, "density": {"method": "The volume that VASP's r²SCAN+rVV10 gave after the learned potential's quench.", "known_error": "It was about 4% under the measured density in 32 chalcogenide glasses and films.", "g_per_cm3": 4.36}, "thermal_conductivity": {"method": "Calculated by the harmonic theory of Allen and Feldman, in r²SCAN+rVV10 without spin, by our plane-wave PAW DFT code. That relaxed the cell's atoms again at its volume, to 0.003 eV/Å, and found its force constants by perturbation theory, at 420 eV and Γ. They were interpolated to 4×4×4 wavevectors. The long-ranged forces of the Born charges are left out in this cell, where the filled and empty levels at that k-point, which may be a defect's, lie within 0.5 eV, and the levels there are smeared by 0.05 eV. A mode's diffusivity sums its couplings to the others by the heat flux, and we gave that sum's delta function a Gaussian's standard deviation of 0.44 meV, which is four spacings of the lower half of the modes. The modes have Bose–Einstein statistics, and the structure is frozen at every temperature. Anharmonicity, the long free paths of sound waves, any electrons' heat and a film's interfaces are left out.", "known_error": "It usually reads low, and it failed its check on changes. For about 35 chalcogenide glasses and films at room temperature, it gave a median of about 0.75 of the measured value, and 0.6 to 1.15 for eight in ten. Most bulk selenides read about 0.7, as did Ge₂Sb₂Te₅, the best-measured film, while one laboratory's films and two Te-rich glasses mostly read high. It followed the changes among bulk Ge–Ga–Se glasses, but among like tellurides it did worse than assuming none. Other temperatures are unchecked, and many such glasses soften or crystallise below 600 K.", "at_300_k_w_per_m_k": 0.16, "along_x_y_and_z_at_300_k_w_per_m_k": [0.156, 0.173, 0.15], "by_temperature_w_per_m_k": {"100 K": 0.143, "150 K": 0.153, "200 K": 0.157, "250 K": 0.159, "300 K": 0.16, "400 K": 0.161, "500 K": 0.162, "600 K": 0.162}}, "run_times": ["r²SCAN+rVV10 relaxation, perturbation theory and Allen–Feldman sums in our DFT code (100 atoms): 2,534 s on 16 vCPUs (AMD EPYC)."]}